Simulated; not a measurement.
{"material": "amorphous Si₅₂B₃₇Mg₁₁ oxynitride with 17% N", "family": "silicate glasses and oxynitrides", "design": {"base": "Si", "second": "Mg", "second_percent": 11, "third": "B", "third_percent": 37, "fourth": null, "fourth_percent": 0, "nitrogen": 17}, "nominal_atomic_percent": {"B": 14.39, "Mg": 4.28, "N": 10.39, "O": 50.72, "Si": 20.22}, "method": "One cell of this glass, which learned potentials quenched from the melt and DFT then relaxed. One cell's values scatter about the glass's. Springs kept the hot anions from pairing. So fast a quench leaves more disorder than a real glass has, and the composition may really crystallise or unmix. VASP then calculated the cells in r²SCAN+rVV10 at one k-point, without spin. A cell counts as relaxed if no force is over 0.15 eV/Å. A learned potential proposes how the ions follow a strain or a field, and directions in which it slides are pinned. That can leave one cell's modulus a fifth too high. The moduli are Voigt's averages, an upper bound. Neighbours are counted within 1.32 times the cation's usual distance to its three nearest anions, and their means are over the cations. The mean bond length averages each kind of bond's median. The formation energy is from the elements' crystals and molecules, whose runs had their own cutoff and k-meshes, with no correction. The electrons' responses are plain r²SCAN's. The spectrum is of independent electrons on a finer mesh, with the empty bands raised by HSE06's shift. Tauc's line is fitted where α is 30,000 to 200,000 per cm, and no gap is given where it ends well below the cells' lowest transitions. The index is at 633 nm, from ε∞ in a finite field, with that spectrum's dispersion.", "check_against_measurements": {"summary": "Against measurements on dense films and bulk glasses of oxides and oxynitrides, this method's mean error, and its root-mean-square error in a change, were: density 1% low and 5% (45 cases); Young's modulus 18% low and 21% (29 cases); index 1% high and 3% (34 cases); dielectric constant κ 3% low and 37% (76 cases); Tauc gap 13% low and 23% (31 cases, and 1 with no value). Over amorphous materials of all sorts, they were 1% high and 2% for 50 bond lengths, and 1% high and 13% for 53 coordination numbers. No formation energy or thermal conductivity was compared.", "properties": {"density": {"bar": "met", "least_change_taken_as_resolved": "12%"}, "Young's modulus": {"bar": "missed, with an error in a change of 21% (23% among films), against a bar of 11% and 64% for predicting no change", "least_change_taken_as_resolved": "26%"}, "refractive index": {"bar": "missed, with an error in a change of 4.1% among films, against a bar of 3.5% and 19% for predicting no change", "least_change_taken_as_resolved": "7%"}, "dielectric constant κ": {"bar": "missed, with an error in a change of 37% (45% among films), against a bar of 15% and 90% for predicting no change", "least_change_taken_as_resolved": "57%"}, "Tauc gap": {"bar": "missed, with an error in a change of 23%, against a bar of 9% and 39% for predicting no change", "least_change_taken_as_resolved": "26%"}, "mean bond length": {"bar": "missed, with an error in a change of 2.7% among films, against a bar of 2% and 22% for predicting no change", "least_change_taken_as_resolved": "4%"}, "mean coordination number": {"bar": "missed, with an error in a change of 13% (15% among films), against a bar of 10% and 69% for predicting no change", "least_change_taken_as_resolved": "17%"}}}, "caution": "Some of these results are doubtful; see the notes after them.", "atoms_in_the_cell": {"B": 14, "Mg": 4, "N": 10, "O": 50, "Si": 20}, "density_g_per_cm3": 2.142, "youngs_modulus_gpa": 57.344, "mean_coordination": 3.632, "mean_bond_length_angstrom": 1.617, "formation_energy_ev_per_atom": -2.456, "static_dielectric_constant": 4.31, "refractive_index": 1.528, "tauc_gap_ev": 6.551, "bulk_modulus_gpa": 29.222, "shear_modulus_gpa": 24.445, "electronic_dielectric_constant": 2.302, "hse06_gap_between_levels_at_gamma_ev": 4.787, "failures": [], "structure_from_the_learned_potential": {"cubic_cell_side_angstrom": 11.099, "positions_angstrom": {"B": [[5.656, 6.252, 10.041], [4.375, 4.175, 10.731], [0.088, 6.631, 6.232], [7.812, 1.605, 6.237], [5.936, 6.041, 5.411], [9.499, 8.435, 0.889], [10.409, 4.372, 3.391], [9.068, 7.699, 6.108], [11.005, 10.532, 7.618], [5.584, 8.741, 3.265], [6.936, 8.663, 1.248], [0.675, 0.726, 5.554], [9.814, 6.554, 2.559], [9.232, 5.715, 7.491]], "Mg": [[6.793, 5.918, 1.656], [6.866, 8.19, 7.18], [9.021, 10.364, 6.19], [7.86, 4.546, 3.742]], "N": [[4.371, 3.181, 3.121], [10.672, 3.101, 8.254], [3.777, 0.531, 7.521], [10.36, 7.779, 1.883], [7.513, 0.555, 5.536], [9.792, 10.004, 8.098], [6.031, 4.952, 4.656], [0.509, 3.238, 10.969], [10.623, 5.669, 7.174], [5.395, 7.399, 9.115]], "O": [[10.358, 7.592, 5.699], [9.82, 8.716, 10.675], [8.493, 6.767, 6.997], [5.286, 3.419, 0.299], [1.417, 8.545, 0.485], [0.761, 1.157, 1.628], [6.299, 8.012, 2.311], [1.147, 10.692, 8.117], [10.641, 1.004, 9.923], [5.377, 10.092, 9.068], [1.582, 1.393, 6.273], [6.842, 3.946, 2.192], [1.397, 6.648, 5.888], [11.002, 3.462, 2.52], [2.665, 7.445, 9.5], [9.552, 4.003, 4.336], [10.841, 11.008, 6.22], [8.244, 8.694, 5.797], [6.211, 9.75, 3.923], [3.521, 6.152, 7.368], [3.335, 5.064, 4.942], [1.877, 1.934, 8.898], [1.966, 7.407, 2.797], [6.621, 6.329, 10.94], [5.81, 7.099, 6.042], [5.718, 9.985, 6.497], [8.41, 2.386, 9.576], [4.34, 5.838, 2.717], [4.725, 5.221, 9.92], [5.502, 1.358, 2.053], [2.964, 0.669, 2.971], [10.742, 5.709, 3.123], [3.712, 7.422, 0.855], [4.959, 0.833, 4.644], [3.07, 3.864, 10.899], [9.438, 1.918, 0.899], [8.436, 10.94, 10.385], [3.709, 8.79, 7.529], [8.256, 8.798, 1.328], [1.575, 5.936, 0.338], [1.035, 9.855, 2.697], [8.551, 4.769, 8.21], [7.636, 8.816, 9.082], [1.73, 4.218, 6.732], [0.581, 0.795, 4.207], [8.496, 6.171, 2.583], [6.151, 9.113, 0.242], [8.234, 2.566, 6.957], [1.312, 4.919, 9.132], [4.275, 8.405, 3.406]], "Si": [[6.038, 10.835, 5.131], [1.368, 0.331, 2.87], [9.153, 1.27, 10.537], [1.611, 4.516, 10.672], [2.339, 7.337, 11.053], [2.542, 5.534, 6.243], [10.966, 2.467, 1.283], [4.512, 10.22, 7.674], [0.878, 8.382, 2.023], [0.447, 2.275, 9.529], [4.35, 1.452, 3.267], [9.041, 9.638, 9.539], [4.494, 4.674, 3.896], [0.541, 4.433, 7.8], [8.986, 3.209, 8.318], [3.55, 7.256, 2.474], [2.21, 0.83, 7.708], [5.591, 3.001, 1.835], [6.111, 8.851, 9.759], [3.81, 7.412, 8.353]]}}, "structure_relaxed_by_dft": {"cubic_cell_side_angstrom": 11.071, "positions_angstrom": {"B": [[5.65, 6.235, 10.003], [4.364, 4.167, 10.701], [0.075, 6.619, 6.204], [7.8, 1.605, 6.185], [5.916, 6.034, 5.393], [9.487, 8.396, 0.895], [10.393, 4.364, 3.433], [9.02, 7.682, 6.069], [10.984, 10.511, 7.604], [5.576, 8.696, 3.261], [6.916, 8.625, 1.243], [0.673, 0.754, 5.548], [9.813, 6.533, 2.588], [9.186, 5.693, 7.455]], "Mg": [[6.825, 5.875, 1.637], [6.836, 8.173, 7.159], [9.014, 10.334, 6.158], [7.845, 4.517, 3.756]], "N": [[4.366, 3.162, 3.105], [10.638, 3.087, 8.229], [3.781, 0.557, 7.507], [10.347, 7.746, 1.893], [7.521, 0.553, 5.471], [9.776, 9.962, 8.074], [6.014, 4.937, 4.644], [0.486, 3.246, 10.954], [10.58, 5.66, 7.147], [5.377, 7.386, 9.084]], "O": [[10.314, 7.578, 5.662], [9.814, 8.687, 10.657], [8.438, 6.74, 6.95], [5.279, 3.411, 0.297], [1.416, 8.555, 0.491], [0.754, 1.158, 1.623], [6.278, 7.958, 2.301], [1.157, 10.673, 8.098], [10.609, 1.0, 9.906], [5.37, 10.07, 9.046], [1.576, 1.42, 6.275], [6.85, 3.916, 2.191], [1.389, 6.641, 5.87], [10.95, 3.455, 2.536], [2.647, 7.446, 9.465], [9.535, 3.993, 4.385], [10.811, 11.009, 6.209], [8.199, 8.686, 5.769], [6.204, 9.711, 3.906], [3.514, 6.146, 7.343], [3.323, 5.058, 4.92], [1.875, 1.941, 8.899], [1.963, 7.378, 2.791], [6.613, 6.326, 10.907], [5.777, 7.108, 6.0], [5.73, 9.972, 6.491], [8.377, 2.375, 9.556], [4.327, 5.802, 2.69], [4.722, 5.202, 9.876], [5.504, 1.336, 2.041], [2.964, 0.65, 2.954], [10.743, 5.703, 3.18], [3.702, 7.409, 0.842], [4.951, 0.818, 4.632], [3.055, 3.882, 10.899], [9.4, 1.908, 0.911], [8.409, 10.896, 10.367], [3.702, 8.79, 7.498], [8.237, 8.745, 1.326], [1.543, 5.949, 0.333], [1.023, 9.834, 2.709], [8.508, 4.751, 8.187], [7.625, 8.774, 9.066], [1.719, 4.211, 6.708], [0.594, 0.824, 4.199], [8.498, 6.128, 2.593], [6.134, 9.108, 0.248], [8.218, 2.551, 6.93], [1.304, 4.901, 9.107], [4.267, 8.361, 3.408]], "Si": [[6.043, 10.802, 5.11], [1.365, 0.336, 2.863], [9.117, 1.259, 10.519], [1.592, 4.519, 10.655], [2.322, 7.34, 11.018], [2.533, 5.526, 6.222], [10.925, 2.468, 1.293], [4.509, 10.216, 7.654], [0.881, 8.364, 2.029], [0.438, 2.278, 9.515], [4.347, 1.435, 3.252], [9.026, 9.598, 9.52], [4.484, 4.655, 3.883], [0.528, 4.425, 7.774], [8.951, 3.192, 8.292], [3.545, 7.222, 2.459], [2.212, 0.849, 7.703], [5.592, 2.98, 1.824], [6.097, 8.829, 9.74], [3.796, 7.409, 8.322]]}}, "notes_on_the_results": {"known_limit": "Over the 6 cells of amorphous Si₅₂B₃₇Mg₁₁ oxynitride with 17% N, 5 of the 86 B atoms have only two neighbours. The learned potential's fast quench often leaves such atoms, so boron's coordination here, and the properties that depend on it, needn't be a real glass's."}, "run_times": ["melt and quench on the learned potential PET-MAD-S 1.6 (with VASP's single points, to correct its pressure), 6 runs (98 to 103 atoms): 6,618 to 7,263 s each on 4 vCPUs (AMD EPYC).", "r²SCAN+rVV10 relaxation in VASP, 6 runs (98 to 103 atoms): 182 to 350 s each on 16 vCPUs (AMD EPYC, Intel Xeon).", "r²SCAN response to a field in VASP, 4 runs (98 to 102 atoms): 997 to 1,699 s each on 16 vCPUs (AMD EPYC).", "r²SCAN+rVV10 force constants in VASP, 4 runs (98 to 102 atoms): 416 to 735 s each on 16 vCPUs (AMD EPYC, Intel Xeon).", "r²SCAN+rVV10 elastic constants in VASP, 6 runs (98 to 103 atoms): 388 to 953 s each on 16 vCPUs (AMD EPYC).", "HSE06 levels in VASP, 4 runs (98 to 102 atoms): 158 to 179 s each on 16 vCPUs (AMD EPYC, Intel Xeon).", "r²SCAN optical spectrum in VASP, 4 runs (98 to 102 atoms): 373 to 710 s each on 16 vCPUs (AMD EPYC, Intel Xeon).", "r²SCAN response to a field in VASP (again, by damped steps, as the Born charges had missed their sum rule) (102 atoms): 2,164 s on 16 vCPUs (AMD EPYC)."]}